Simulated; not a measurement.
{"formula": "Sr(NO3)2", "space_group": "Pa-3", "property": "point defect", "of": {"defect": "V on Sr's site"}, "method": {"name": "r²SCAN supercell at one k-point, searched from several starting structures in PBEsol, corrected for its size, and set against HSE06's band edges", "program": "VASP 6.6.1, with our DFT code for the band edges and the permittivity, and pydefect 0.10.1 for the correction", "known_error": "Twenty-nine levels of Ti to Cu, nearly all in tetrahedral semiconductors, were 0.2 eV from measured ones on average, but both in gaps of over 3.5 eV were 0.8 too high; formation energies were 0.5 eV off for Schottky and Frenkel pairs, nearly all in halides, and a like calculation of neutral oxygen vacancies was 0.8 eV off."}, "notes": ["The remaining notes are on the crystal's structure and ground state.", "The gap in r²SCAN is typically 20 to 30% too narrow, by our tests."], "caution": "Some of these results are doubtful; see the notes after them.", "structure": {"cell": {"a": 7.767}, "sites": [["Sr", "4a", 0, 0, 0], ["N", "8c", 0.3412, 0.3412, 0.3412], ["O", "24d", 0.0273, 0.7296, 0.7806]], "relaxed_in": "r²SCAN", "starting_structure": "a measured one from the Crystallography Open Database"}, "values": {"stable_charges": null, "transition_levels": null, "formation_energy_with_fermi_level_at_valence_band_top_eV": null, "formation_energy_with_fermi_level_in_mid_gap_eV": null}, "ground_state": {"method": "r²SCAN", "program": "our DFT code", "energy_above_hull_meV_per_atom": 0, "magnetic_order": "none"}, "notes_on_the_results": {"notes": ["Charges from +3 to −3 were calculated, in a supercell of 72 atoms whose images lie 11.0 Å apart. There, at one mean-value k-point, away from Γ, VASP relaxed 41 defect structures with PBEsol, and then, with r²SCAN, the best at each charge that the defect held. A relaxation stops, often at its first step in the second functional, once it is predicted to gain under 4 meV more in the first or 8 meV in the second, and that gain is counted. One that runs out of steps may have up to 50 meV left. The size correction (after Kumagai and Oba) uses a static permittivity of 5.6.", "The band edges are HSE06's, by our DFT code, 5.9 eV apart. Aligned by the mean electrostatic potential, HSE06's valence-band top lies 0.93 eV below r²SCAN's, and its conduction-band bottom 0.58 eV above r²SCAN's, whose gap is 4.36 eV with the supercell's settings. Unless it is said below, a deep level stays put while those edges move, so its depth changes by that edge's shift.", "The defect's levels aren't settled, since at a charge of +3, +1 and −3 a run didn't finish or didn't settle, and at a charge of −1 the whole cell rearranged. Started from the same rearrangement, the perfect supercell gains nothing that matters in PBEsol, so the rearrangement is the defect's own, and reaches too far for this cell.", "The study goes on without counting those runs of the defect, so none of the numbers below is settled. As the Fermi level rises through the gap, the defect's charge goes from +2 to +1, then 0, then −2. (+2/+1) lies 0.64 eV above the valence-band top and 5.24 eV below the conduction-band bottom. (+1/0) lies 3.07 eV above the valence-band top and 2.81 eV below the conduction-band bottom. (0/−2) lies 4.32 eV above the valence-band top and 1.56 eV below the conduction-band bottom. It takes more than one electron at once (negative U), and there the charge −1 lies 0.18 eV higher.", "At a charge of +2, with one unpaired electron and 83% of the atoms' spin on one V, it has 8 O at 1.94 to 2.89 Å and 6 N at 2.55 to 2.99 Å, where Sr had 12 O at 2.71 to 2.82 Å and 6 N at 3.17 Å (of which 4 O are now 3.06 to 3.18 Å away), and lies 0.3 Å off the site, and 3 O atoms have moved 0.8 to 1.1 Å towards the defect's site. At a charge of +1, with two unpaired electrons and 88% of the atoms' spin on one V, it has 8 O at 2.09 to 2.92 Å and 6 N at 2.61 to 3.03 Å, where Sr had 12 O at 2.71 to 2.82 Å and 6 N at 3.17 Å (of which 4 O are now 3.07 to 3.22 Å away), and lies 0.3 Å off the site, and 4 O atoms have moved 0.7 to 0.9 Å towards the defect's site. At a charge of 0, with three unpaired electrons and 84% of the atoms' spin on one V, it has 8 O at 2.10 to 3.01 Å and 6 N at 2.91 to 3.05 Å, where Sr had 12 O at 2.71 to 2.82 Å and 6 N at 3.17 Å (of which 4 O are now 3.03 to 3.25 Å away), and lies 0.3 Å off the site, and 2 O atoms have moved 0.8 to 0.9 Å towards the defect's site. At a charge of −2, with one unpaired electron and 88% of the atoms' spin on one N, one V and one O, it has 5 O at 1.64 to 2.89 Å and 2 N at 1.99 to 2.84 Å, where Sr had 12 O at 2.71 to 2.82 Å and 6 N at 3.17 Å (of which 4 N are now 3.78 to 5.24 Å away and 7 O are now 3.09 to 4.95 Å away), and lies 2.0 Å off the site, and 2 O atoms have moved 2.0 to 2.2 Å towards the defect's site.", "Formation energy, not settled: 8.78 eV with the Fermi level in mid-gap (5.19 eV at the valence-band top and 5.79 eV at the conduction-band bottom), with chemical potentials, counted from the elements at 0 K, of −10.12 eV for V and −5.45 eV for Sr, in equilibrium with N₂ gas at 1000 K and 1 bar, solid SrO from the Materials Project and solid Sr₃V₂O₈ from the Materials Project. By these energies the crystal can't form from N₂ and O₂ at 1000 K and 1 bar (−1.03 eV for N and −1.10 eV for O), so the growth that needs the least of those gases is taken, whether or not it is the best.", "At a charge of 0 the defect can capture a hole from the valence-band top, which frees 3.07 eV. Its luminescence isn't settled, since its levels aren't, so these numbers are only for information. The atoms then move, by 5.4 amu^½ Å in mass-weighted distance, and give 0.91 eV to phonons, so the emission peaks at 2.16 eV. Of that relaxation, 0.39 eV is the correction for the cell's size, mostly for the ions' polarisation beyond it. The motion and its forces are only those within the cell. By the forces that set off that motion, the phonons' mean energy is 82 meV, and so the Huang–Rhys factor is 11. That makes the band 0.64 eV wide at half its height in the cold, and 0.67 eV at 300 K. The two states' parabolas cross 1.3 eV up, which is the classical barrier to capture without light. Any error in HSE06's gap passes into these energies.", "At a charge of +3, +1, −1 and −3 at least one starting structure didn't settle, or rearranged the whole cell, and is left out. Where V has a partly filled d or f shell, its levels are less sure, since r²SCAN misplaces such a shell. At a charge of +3 a state with two unpaired electrons lay lowest in PBEsol, but had some of its charge in a band. So the one that was kept, with no unpaired electrons, may be an excited state, and that charge more stable than it seems.", "These further numbers aren't settled. Another state at a charge of −1 isn't counted, since the whole cell rearranged. If it is counted, then by r²SCAN's own states, at +3, +2, +1, 0, −1, −2 and −3, (0/−1) lies 2.26 eV below the conduction-band bottom, and (−1/−2) lies 0.86 eV below the conduction-band bottom.", "At a charge of −2 it has moved so far that it is really an interstitial beside a vacancy. Only the nearest neighbours are listed, so longer bonds may be left out."]}, "run_times": {"this_property": ["Our DFT code, r²SCAN single point (36 atoms, 3×3×3 k-mesh): 7 s on 4 vCPUs (Intel Xeon 6975P-C).", "Our DFT code, HSE06 single point (36 atoms, 3×3×3 k-mesh): 44 s on 16 vCPUs (AMD EPYC).", "Our DFT code, HSE06 single point with band energies (36 atoms, 3×3×3 k-mesh, bands at 1 k-point): 76 s on 16 vCPUs (AMD EPYC).", "Our DFT code, r²SCAN single point with band energies (36 atoms, 54 k-points, bands at 4 k-points): 16 s on 4 vCPUs (AMD EPYC).", "Our DFT code, r²SCAN DFPT Γ-point phonons, permittivity and Born charges with their ground state (36 atoms, 3×3×3 k-mesh, further k-points of its own for the field's response): 47 s on 16 vCPUs (AMD EPYC).", "pydefect, finite-size charge corrections, 40 runs: 2 to 3 s each on 4 vCPUs, summing to 1.8 min.", "Its runs, timed or not, include those on the perfect crystal, and any on an element, but not those behind its hull of competing phases."]}}